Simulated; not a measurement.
{"material": "amorphous Al₄₆Zr₃₀Si₁₅Hf₉ oxide", "nominal_atomic_percent": {"Al": 16.61, "Hf": 3.25, "O": 63.9, "Si": 5.42, "Zr": 10.83}, "how_its_cells_were_made": "The learned potential PET-MAD-S 1.6 cooled 6 melts of about 97 atoms (starting temperature 3100 to 4400 K) at 69 to 97 K/ps, with its pressure corrected to DFT's, to 45% of their starting temperature, and then to 300 K in a few ps. VASP, in r²SCAN+rVV10 without spin, then relaxed each glass's atoms and volume at 0 K. Springs kept the hot anions from pairing. So fast a quench leaves more disorder than a real glass has, and the composition may really crystallise or unmix.", "cell": "Number 6 of 6. One cell's values scatter about the glass's.", "atoms_in_the_cell": {"Al": 16, "Hf": 3, "O": 62, "Si": 6, "Zr": 10}, "structure": {"method": "A learned potential's quench, last relaxed in r²SCAN+rVV10 by our DFT code.", "cubic_cell_side_angstrom": 10.495, "positions_angstrom": {"Al": [[4.19, 6.13, 8.14], [5.55, 7.67, 10.37], [10.47, 3.78, 0.25], [0.92, 5.64, 1.74], [6.06, 3.04, 2.16], [1.17, 6.0, 9.08], [5.05, 9.24, 8.27], [9.36, 0.28, 1.26], [7.65, 9.0, 7.86], [5.39, 7.92, 2.99], [4.52, 1.68, 8.65], [10.26, 2.65, 3.07], [3.61, 7.88, 5.72], [2.25, 0.85, 3.81], [2.45, 8.96, 9.83], [0.38, 2.9, 6.07]], "Hf": [[7.96, 2.56, 6.11], [7.16, 3.96, 9.55], [0.07, 8.49, 7.88]], "O": [[5.21, 3.38, 8.98], [7.24, 4.38, 5.98], [0.94, 7.31, 2.21], [9.69, 2.93, 4.7], [0.43, 1.71, 7.48], [8.11, 0.42, 0.07], [0.57, 9.45, 6.26], [4.72, 5.17, 6.74], [1.18, 9.86, 3.33], [4.67, 3.93, 1.5], [2.35, 6.71, 5.51], [1.68, 10.02, 8.61], [6.5, 8.39, 9.03], [2.58, 5.33, 1.01], [4.14, 0.18, 7.57], [0.07, 1.11, 0.22], [1.6, 3.14, 10.43], [0.18, 6.34, 7.67], [5.74, 2.12, 6.15], [5.43, 9.7, 3.63], [1.45, 2.05, 2.68], [9.09, 3.2, 9.92], [1.8, 5.19, 3.39], [3.45, 0.58, 2.45], [4.11, 7.78, 7.45], [2.71, 5.25, 8.68], [7.65, 5.44, 8.4], [4.47, 4.38, 4.31], [8.73, 6.28, 2.68], [8.32, 0.63, 5.53], [7.81, 2.2, 8.07], [7.29, 5.16, 0.66], [1.91, 9.58, 0.89], [6.16, 7.99, 1.43], [8.74, 7.81, 7.22], [3.77, 7.39, 2.61], [6.06, 6.1, 2.99], [3.48, 1.53, 5.03], [3.12, 2.37, 7.6], [10.33, 4.05, 1.99], [1.04, 1.22, 5.15], [4.94, 6.08, 9.74], [5.89, 0.62, 9.15], [9.39, 1.09, 2.81], [9.89, 9.19, 1.46], [3.31, 9.6, 5.49], [9.12, 9.92, 8.39], [9.35, 8.49, 4.14], [1.69, 4.11, 5.74], [0.25, 5.49, 10.47], [1.38, 7.69, 9.37], [7.87, 6.58, 5.11], [5.11, 7.46, 4.88], [3.65, 1.76, 10.25], [7.3, 3.97, 2.97], [6.29, 9.58, 6.83], [6.63, 2.4, 0.59], [9.59, 3.79, 6.96], [5.72, 1.69, 3.22], [4.16, 8.81, 9.82], [10.31, 6.03, 4.89], [5.68, 0.04, 1.15]], "Si": [[7.41, 5.43, 2.23], [6.56, 0.85, 0.09], [5.05, 0.38, 2.57], [9.11, 6.91, 4.12], [1.42, 5.56, 4.94], [0.87, 8.89, 2.02]], "Zr": [[5.2, 0.22, 5.57], [3.54, 4.01, 10.21], [2.14, 0.45, 6.86], [9.9, 10.31, 4.65], [3.76, 5.48, 2.64], [3.96, 3.31, 6.04], [2.05, 1.29, 0.85], [5.97, 5.62, 5.08], [8.83, 5.69, 6.9], [9.5, 1.4, 8.88]]}}, "density": {"method": "The volume that VASP's r²SCAN+rVV10 gave after the learned potential's quench.", "known_error": "It was 4% from the measured density (root mean square) in 45 oxide glasses and dense films.", "g_per_cm3": 4.37}, "thermal_conductivity": {"method": "Calculated by the harmonic theory of Allen and Feldman, in r²SCAN+rVV10 without spin, by our plane-wave PAW DFT code. That relaxed the cell's atoms again at its volume, to 0.003 eV/Å, and found its force constants by perturbation theory, at 500 eV and Γ. They were interpolated to 4×4×4 wavevectors, with the long-ranged forces of the Born charges. A mode's diffusivity sums its couplings to the others by the heat flux, and we gave that sum's delta function a Gaussian's standard deviation of 1.4 meV, which is four spacings of the lower half of the modes. The modes have Bose–Einstein statistics, and the structure is frozen at every temperature. Anharmonicity, the long free paths of sound waves, any electrons' heat and a film's interfaces are left out.", "known_error": "It usually reads low, and it failed its check on films. For about 55 bulk oxide glasses at room temperature, it gave a median 0.8 of the measured value, and 0.65 to 1.1 for eight in ten. About a quarter of those were measured as diffusivities, which we multiplied by our own heat capacities. For 19 oxide and nitride films the median was 0.8 too, but that range was 0.5 to 1.6, and it predicted the changes between one laboratory's films no better than assuming none. In–Zn and In–Ga–Zn oxides read 0.45 to 0.75, and no oxide of Hf or Zr could be checked. Other temperatures are nearly unchecked, and the cold values can be much lower still, as Si₃N₄'s was at 100 K.", "at_300_k_w_per_m_k": 0.969, "along_x_y_and_z_at_300_k_w_per_m_k": [0.955, 1.01, 0.944], "by_temperature_w_per_m_k": {"100 K": 0.416, "150 K": 0.62, "200 K": 0.774, "250 K": 0.886, "300 K": 0.969, "400 K": 1.07, "500 K": 1.14, "600 K": 1.17}}, "dielectric_response": {"method": "Perturbation theory in r²SCAN+rVV10 by our DFT code, on a shifted 2×2×2 mesh, with the ions' part from the harmonic modes at Γ. One soft mode can dominate that part in a cell.", "known_error": "These weren't themselves checked against measurements. In 356 oxide cells both constants were a median 2% above those of a method in VASP, whose static constant erred by about 25% against measured oxides. That one was 1.6 to 1.8 times too high for five of nine films with much La or Zr, and only 0.4 to 0.6 of the four highest measured constants, those of Nb₂O₅, SrTa₂O₆, LaLuO₃ and a bismuth borate.", "electronic_dielectric_constant": 3.4, "static_dielectric_constant": 11.2, "mean_born_charges_e": {"Al": 2.85, "Hf": 4.71, "O": -2.07, "Si": 3.49, "Zr": 4.74}}, "run_times": ["r²SCAN+rVV10 relaxation, perturbation theory with a field and Allen–Feldman sums in our DFT code (97 atoms): 456 s on 16 vCPUs (AMD EPYC)."]}